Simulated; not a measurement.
{"formula": "SrFeTeO6", "space_group": "C2", "property": "relaxed structure and formation energy", "method": {"name": "r²SCAN+U (U = 2.5 eV on Fe)", "program": "dft", "known_error": "On oxides and halides with a U in our tests, it missed measured formation enthalpies by 0.03 eV per atom and volumes by 1% on average. Its competing phases and elements may have used any of our builds. Put on one zero, their energies agreed within 0.13 meV per atom in nine of ten, but about one magnetic run in fifty ended in another state."}, "notes": ["A learned potential took the relaxation's first steps, and DFT finished it. No distortion of lower symmetry was looked for, except any that an order of spins or orbitals brings, so the crystal may be unstable against one.", "The values with spin–orbit coupling rest on a further run, with no atom moved and the spins started along c. All the others leave it out.", "The hull is built from a list of measured and predicted phases of these elements, in the same method. Most of those were relaxed by a learned potential and then loosely by DFT, which in a few left the potential's cell as it was.", "The energies of the metals with a U, and of O₂, F₂ and Cl₂, each have a shift that is fitted to measured formation enthalpies.", "A label such as O1 counts that element's sites, in the structure's order.", "The formation energy is relative to fcc Sr (ferromagnetic in r²SCAN, unlike the real metal; the moments lower that metal by about 8 meV per Sr atom), Fe's fitted energy, trigonal Te and O₂'s fitted energy.", "In our tests on oxides, the gap in r²SCAN with a U missed measured ones by 0.5 eV on average, and was about as often too wide as too narrow.", "r²SCAN+U can choose the wrong magnetic order, or give one to a crystal that really has none."], "caution": "Some of these results are doubtful; see the notes after them.", "structure": {"cell": {"a": 5.253, "b": 8.723, "c": 5.397, "beta": 91.58}, "sites": [["Sr", "2a", 0, 0, 0], ["Fe", "2b", 0, 0.6714, 0.5], ["Te", "2b", 0, 0.3326, 0.5], ["O", "4c", 0.1162, 0.507, 0.6988], ["O", "4c", 0.1811, 0.1975, 0.714], ["O", "4c", 0.1918, 0.8162, 0.6903]], "relaxed_in": "r²SCAN+U (U = 2.5 eV on Fe)", "before_relaxation": {"source": "a calculated one from the Open Quantum Materials Database", "space_group": "C2", "cell": {"a": 5.224, "b": 8.789, "c": 5.281, "beta": 91.02}, "sites": [["Sr", "2a", 0, 0, 0], ["Fe", "2b", 0, 0.6694, 0.5], ["Te", "2b", 0, 0.3317, 0.5], ["O", "4c", 0.1151, 0.5056, 0.7055], ["O", "4c", 0.1843, 0.1965, 0.7187], ["O", "4c", 0.1893, 0.8133, 0.6992]]}}, "values": {"formation_energy_eV_per_atom": -1.83, "energy_above_hull_meV_per_atom": 17, "band_gap_eV": 0.49, "gap_is_direct": false, "least_direct_gap_eV": 0.59, "density_g_per_cm3": 4.93, "volume_Å3_per_atom": 13.73, "magnetic_order": "ferromagnetic", "kind_of_order_is_decided_in_this_method": false, "net_moment_μB_per_formula_unit": 4.0, "formation_energy_with_spin_orbit_eV_per_atom": -1.822, "band_gap_with_spin_orbit_eV": 0.49, "dimensions_of_bonding": 3, "is_polar": true, "nearest_neighbours_Å": {"Fe–O": 1.88, "Te–O": 1.89, "Sr–O": 2.52}, "neighbours": {"Sr": "6 O (2 at 2.52, 2 at 2.54 and 2 at 2.56 Å) [SrO₆ octahedron, angles 82 to 102°]", "Fe": "6 O (2 at 1.88, 2 at 1.90 and 2 at 2.07 Å) [FeO₆ octahedron, uneven bonds, angles 79 to 98°]", "Te": "6 O (2 at 1.89 and 4 at 1.95 Å) [TeO₆ octahedron, angles 77 to 103°]", "O1": "1 Fe at 1.88 Å, 1 Te at 1.95 Å (Fe–O–Te 101°) and 1 Sr at 2.56 Å", "O2": "1 Te at 1.89 Å, 1 Fe at 2.07 Å (Te–O–Fe 97°) and 1 Sr at 2.52 Å", "O3": "1 Fe at 1.90 Å, 1 Te at 1.95 Å (Fe–O–Te 102°) and 1 Sr at 2.54 Å"}, "shortest_distances_of_other_pairs_Å": {"Sr–Fe": 3.94}, "lowest_mixture_of_other_formulas": [{"formula": "SrTeO4", "space_group": "Pbcn", "share_of_atoms": 0.667, "formation_energy_eV_per_atom": -2.061, "structure_is_from": "the Materials Project"}, {"formula": "Fe2O3", "space_group": "R-3c", "share_of_atoms": 0.278, "formation_energy_eV_per_atom": -1.703, "structure_is_from": "the Materials Project"}, {"formula": "O2", "share_of_atoms": 0.056}], "energy_above_that_mixture_meV_per_atom": 17}, "notes_on_the_results": {"notes": ["Through its 6 O, Sr shares corners with 6 Fe and 6 Te. Through its 6 O, Fe shares edges with 3 Te, and corners with 6 Sr. Through its 6 O, Te shares edges with 3 Fe, and corners with 6 Sr.", "No other structure of this formula was found to lie lower.", "The magnetic order is undecided, since the lowest states are too close to rank with confidence.", "The gap depends on the order: in r²SCAN+U and on the same k-points, another state, with opposed spins and no net moment, has a gap that is 0.08 eV wider.", "Occupations of the d shells' natural orbitals, out of 1 for each spin, with U = 2.5 eV on Fe: Fe, majority 1.00 × 2, 0.99 × 2, 0.73 and minority 0.37, 0.31, 0.16, 0.13, 0.11.", "The electrons with a U may settle in several states, and this is the lowest that a search found in this cell.", "The band gap is indirect, from Γ to the zone-boundary point k = (0, 1, 0.5). Both edges of the gap belong to the majority spin. The least direct gap within one spin lies at the zone-boundary point k = (0, 1, 0.5). Here k is in the reciprocal axes of the conventional cell."]}, "run_times": {"relaxation_and_ground_state": ["The learned potential PET-OMat, first guess at the structure, which DFT may not use (9 atoms): 8 s on 4 vCPUs (Intel Xeon).", "r²SCAN+U single point, 15 runs (9 atoms): from 10 s (45 k-points, spin-polarised, light settings) to 35 s (192 k-points, spin-polarised, light settings) on 4 vCPUs (AMD EPYC), summing to 5.4 min.", "r²SCAN+U single point, 9 runs (spin-polarised): from 11 s (18 atoms, 96 k-points, light settings) to 61 s (36 atoms, 96 k-points) on 16 vCPUs (AMD EPYC), summing to 3.5 min.", "r²SCAN+U search for the lowest filling of the orbitals, 3 runs (9 atoms, 3×3×3 k-mesh, spin-polarised, light settings): 9 to 14 s each on 4 vCPUs (AMD EPYC), summing to 36 s.", "r²SCAN+U relaxation, 7 runs: from 13 s (9 atoms, 300 k-points, spin-polarised, 2 steps) to 1.8 min (36 atoms, 96 k-points, spin-polarised, 7 steps) on 16 vCPUs (AMD EPYC), summing to 3.6 min.", "r²SCAN+U single point with band energies, 3 runs (9 atoms, 384 k-points, spin-polarised): from 21 s (bands at 22 k-points) to 32 s (bands at 269 k-points) on 16 vCPUs, summing to 80 s.", "r²SCAN+U single point with band energies (9 atoms, 90 k-points, bands at 14 k-points, spin-polarised): 28 s on 4 vCPUs (AMD EPYC).", "r²SCAN+U+SOC single point with band energies (9 atoms, 90 k-points, bands at 14 k-points): 47 s on 16 vCPUs (AMD EPYC).", "Together these used 2.9 vCPU-hours."]}}